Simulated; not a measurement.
{"material": "amorphous Dy₀.₉Zr₀.₁O₁.₅₅ on InSb", "family": "amorphous insulators on silicon, germanium and other cubic channels", "design": {"channel": "InSb", "host": "Dy", "guest": "Zr", "share": 0.1, "nitrogen": 0}, "what": "one periodic stack of amorphous Dy₀.₉Zr₀.₁O₁.₅₅ and InSb(001), with two interfaces", "formula": "Dy60In48Zr7O116Sb40", "method": "A stack is periodic, with two abrupt interfaces on InSb(001), and has no native oxide, interlayer, hydrogen or fixed charge. Both of the channel's faces end in In. The insulator has just enough extra anions to take the electrons of the faces' cut bonds. The insulator was melted and quenched between the faces by the learned potential PET-MAD, with every mass set to 25 u, under restraints that keep the channel whole, its back bonds free of anions, the anions apart and the film unpolarised. Then r²SCAN relaxed it for up to about eight steps at one k-point, with the channel's inner planes held, and lined up the two sides by the potentials at their atoms. The insulator's edges are medians over 6 cells of the glass alone, which PET-MAD quenched and r²SCAN relaxed. They are from PBE0 with 1/ε∞ of exact exchange, in one snapshot of PET-MAD's zero-point and 300 K vibrations. The channel's edges are HSE06's at r²SCAN's lattice, with the valence edge raised as spin–orbit coupling raises r²SCAN's. The code is our DFT code, but for the channel's lattice and spin–orbit shift and the glass's ε∞, which are VASP's.", "check_against_measurements": {"summary": "This method failed its check, against internal photoemission from one group on 12 channels and photoemission from seven groups on silicon. Between channels, a change in the insulator's conduction edge over the channel's valence edge was 0.68 eV off (root mean square), where 0.5 was allowed and predicting no change gives 0.70. A change of insulator was 0.69 eV off for electrons, against 0.64, and 0.87 for holes, against 0.92. Without silica, both were about twice as far off as predicting no change. Against internal photoemission, the conduction edges of insulators other than silica lay 0.5 eV too low on silicon, on average, and 0.5 eV too high on germanium. Barriers for holes were 0.7 eV too high on average, and Al₂O₃'s and HfO₂'s on silicon 0.9 to 2.3 eV too high. Nine of the alloy channels weren't compared, SiGe among them. The channel's gap, which the barrier for electrons subtracts, is unchecked, as are the density, the permittivity and the bonds.", "properties": {}}, "known_limit": "Where our DFT code holds a lanthanide's 4f shell in the core, it uses pslibrary's PAW files with an added f projector. That projector was set by agreement with VASP, so a repeat in VASP isn't wholly independent.", "caveats": ["The potential feels no long-range field, and it sets where the ions near the interface end up, and so the interface's dipole. Melting eight pairs again in r²SCAN moved their mean barriers by up to 0.7 eV, and the standard errors leave that out.", "A stack has a gap if r²SCAN gives it over 0.3 eV at its one k-point. The others are averaged in, and the mean is unsound if they are the majority.", "The learned potential treated Dy as Y. DFT has Dy with its 4f shell in the core, so the edges leave out any 4f levels.", "By our own rule, a cell is partly crystallised if its cations' strongest Bragg peak is over half a perfect crystal's. Glassy ones have 0.15 to 0.4 of it, and some lie between.", "The hybrid's gaps of these glasses can miss those of real films by about 2 eV either way. Silica's is 9.9 eV against a measured 8.9 (Afanas'ev and Stesmans, 2000)."], "caution": "Some of these results are doubtful; see the notes after them.", "this_stack": {"electron_barrier_ev": 2.904, "hole_barrier_ev": 2.419, "r2scan_gap_at_one_k_point_ev": 0.948}, "mean_of_all_stacks": {"electron_barrier_ev": 2.886, "hole_barrier_ev": 2.437, "percent_with_a_gap": 100.0}, "partly_crystallised": false, "strongest_bragg_peak_of_the_cations": 0.207, "mean_atom_of_the_channel_faces": {"bonds_to_insulator_anions": 2.125, "bonds_to_insulator_cations": 0.125, "bonds_along_the_face": 0.0, "share_with_under_four_bonds": 0.062}, "largest_force_left_ev_angstrom": 0.304, "quench_ps": 14.1, "structure_from_learned_potential": {"lattice_angstrom": [[13.113, 0.0, 0.0], [0.0, 13.113, 0.0], [0.0, 0.0, 34.343]], "sites_fractional": [["In", 0.0065, 0.9336, 0.4968], ["In", 0.2686, 0.3028, 0.4726], ["In", 0.9814, 0.4916, 0.4866], ["In", 0.2271, 0.7051, 0.4808], ["In", 0.5038, 0.0406, 0.4905], ["In", 0.7222, 0.1871, 0.4661], ["In", 0.5068, 0.4856, 0.4787], ["In", 0.7696, 0.7853, 0.4623], ["Sb", 0.1147, 0.3954, 0.4304], ["Sb", 0.37, 0.132, 0.4325], ["Sb", 0.1302, 0.8614, 0.4356], ["Sb", 0.3818, 0.6197, 0.4331], ["Sb", 0.636, 0.3683, 0.4311], ["Sb", 0.8949, 0.1027, 0.4296], ["Sb", 0.6098, 0.8992, 0.43], ["Sb", 0.8778, 0.6216, 0.4312], ["In", 0.9941, 0.2487, 0.3829], ["In", 0.2513, 0.001, 0.3838], ["In", 0.0028, 0.7495, 0.3828], ["In", 0.2532, 0.5056, 0.3817], ["In", 0.5006, 0.2504, 0.3832], ["In", 0.7516, 0.0036, 0.3809], ["In", 0.5006, 0.7552, 0.3832], ["In", 0.7503, 0.4987, 0.382], ["Sb", 0.125, 0.125, 0.3341], ["Sb", 0.375, 0.375, 0.3341], ["Sb", 0.125, 0.625, 0.3341], ["Sb", 0.375, 0.875, 0.3341], ["Sb", 0.625, 0.125, 0.3341], ["Sb", 0.875, 0.375, 0.3341], ["Sb", 0.625, 0.625, 0.3341], ["Sb", 0.875, 0.875, 0.3341], ["In", 0.0, 0.0, 0.2864], ["In", 0.25, 0.25, 0.2864], ["In", 0.0, 0.5, 0.2864], ["In", 0.25, 0.75, 0.2864], ["In", 0.5, 0.0, 0.2864], ["In", 0.75, 0.25, 0.2864], ["In", 0.5, 0.5, 0.2864], ["In", 0.75, 0.75, 0.2864], ["Sb", 0.125, 0.375, 0.2386], ["Sb", 0.375, 0.125, 0.2386], ["Sb", 0.125, 0.875, 0.2386], ["Sb", 0.375, 0.625, 0.2386], ["Sb", 0.625, 0.375, 0.2386], ["Sb", 0.875, 0.125, 0.2386], ["Sb", 0.625, 0.875, 0.2386], ["Sb", 0.875, 0.625, 0.2386], ["In", 0.0, 0.25, 0.1909], ["In", 0.25, 0.0, 0.1909], ["In", 0.0, 0.75, 0.1909], ["In", 0.25, 0.5, 0.1909], ["In", 0.5, 0.25, 0.1909], ["In", 0.75, 0.0, 0.1909], ["In", 0.5, 0.75, 0.1909], ["In", 0.75, 0.5, 0.1909], ["Sb", 0.125, 0.125, 0.1432], ["Sb", 0.375, 0.375, 0.1432], ["Sb", 0.125, 0.625, 0.1432], ["Sb", 0.375, 0.875, 0.1432], ["Sb", 0.625, 0.125, 0.1432], ["Sb", 0.875, 0.375, 0.1432], ["Sb", 0.625, 0.625, 0.1432], ["Sb", 0.875, 0.875, 0.1432], ["In", 0.9878, 0.0111, 0.095], ["In", 0.2554, 0.2482, 0.0959], ["In", 0.9947, 0.5084, 0.0924], ["In", 0.2415, 0.7566, 0.0949], ["In", 0.4938, 0.0095, 0.0952], ["In", 0.7451, 0.253, 0.0908], ["In", 0.4961, 0.4993, 0.0932], ["In", 0.7601, 0.742, 0.0942], ["Sb", 0.1394, 0.3853, 0.0499], ["Sb", 0.3919, 0.1488, 0.0446], ["Sb", 0.1261, 0.9009, 0.0483], ["Sb", 0.3543, 0.6181, 0.0474], ["Sb", 0.6112, 0.3753, 0.0392], ["Sb", 0.8662, 0.1223, 0.0393], ["Sb", 0.6422, 0.8899, 0.0541], ["Sb", 0.8704, 0.6242, 0.0373], ["In", 0.0232, 0.2467, 0.0073], ["In", 0.2314, 0.0606, 0.0042], ["In", 0.9965, 0.7807, 0.0016], ["In", 0.2725, 0.4684, 0.9903], ["In", 0.4796, 0.2836, 0.9782], ["In", 0.7561, 0.967, 0.9889], ["In", 0.5063, 0.7513, 0.0246], ["In", 0.698, 0.5276, 0.9898], ["Dy", 0.9359, 0.891, 0.6102], ["O", 0.439, 0.5128, 0.7406], ["O", 0.559, 0.5848, 0.5199], ["O", 0.0407, 0.4094, 0.5939], ["O", 0.9534, 0.52, 0.8971], ["O", 0.2541, 0.2885, 0.8831], ["O", 0.3393, 0.0483, 0.8813], ["O", 0.9804, 0.5583, 0.5422], ["Dy", 0.8492, 0.781, 0.9137], ["Dy", 0.1205, 0.2578, 0.92], ["Dy", 0.4183, 0.9592, 0.5741], ["O", 0.5187, 0.0735, 0.7806], ["O", 0.9867, 0.7749, 0.8189], ["O", 0.8335, 0.2919, 0.5782], ["O", 0.4357, 0.8336, 0.9769], ["Zr", 0.1025, 0.7958, 0.8564], ["O", 0.2651, 0.6928, 0.7421], ["O", 0.362, 0.6875, 0.922], ["O", 0.3899, 0.2963, 0.6001], ["O", 0.9973, 0.3042, 0.8761], ["O", 0.5607, 0.2897, 0.924], ["O", 0.1012, 0.3944, 0.8039], ["Dy", 0.7619, 0.9244, 0.722], ["Dy", 0.9992, 0.4042, 0.6631], ["O", 0.2484, 0.1477, 0.6073], ["O", 0.8606, 0.4621, 0.6318], ["O", 0.9376, 0.1312, 0.822], ["O", 0.2482, 0.4665, 0.597], ["Zr", 0.8977, 0.4356, 0.5712], ["O", 0.4892, 0.1069, 0.6953], ["O", 0.2474, 0.9551, 0.5733], ["Dy", 0.6755, 0.1742, 0.9074], ["O", 0.7736, 0.5273, 0.5621], ["O", 0.3961, 0.9993, 0.6347], ["O", 0.7887, 0.1225, 0.5219], ["Dy", 0.4884, 0.9362, 0.6829], ["O", 0.097, 0.951, 0.8476], ["O", 0.7805, 0.8714, 0.5862], ["O", 0.6789, 0.2873, 0.8534], ["Dy", 0.1223, 0.5652, 0.5862], ["Dy", 0.6445, 0.7394, 0.6581], ["O", 0.5934, 0.4258, 0.6383], ["Dy", 0.6086, 0.5043, 0.5786], ["O", 0.4852, 0.8677, 0.898], ["O", 0.364, 0.3513, 0.6799], ["Dy", 0.0754, 0.0416, 0.7929], ["O", 0.0076, 0.7418, 0.8995], ["Dy", 0.749, 0.038, 0.6396], ["O", 0.4509, 0.4085, 0.8643], ["Dy", 0.7426, 0.946, 0.5345], ["Dy", 0.8842, 0.3733, 0.9194], ["Dy", 0.3602, 0.7754, 0.8628], ["Dy", 0.6642, 0.1131, 0.814], ["O", 0.4164, 0.7955, 0.5681], ["O", 0.2522, 0.2603, 0.5313], ["Dy", 0.4755, 0.5178, 0.8067], ["O", 0.2082, 0.6973, 0.62], ["Dy", 0.9068, 0.0818, 0.8818], ["Dy", 0.1594, 0.8178, 0.578], ["O", 0.6781, 0.7745, 0.9121], ["O", 0.9294, 0.3595, 0.514], ["O", 0.0626, 0.5605, 0.6478], ["O", 0.0987, 0.8935, 0.6335], ["O", 0.7093, 0.9657, 0.7816], ["O", 0.1271, 0.9152, 0.7492], ["O", 0.3969, 0.4125, 0.9587], ["Dy", 0.202, 0.1039, 0.5448], ["O", 0.6516, 0.5014, 0.8348], ["Dy", 0.2809, 0.8649, 0.768], ["O", 0.7156, 0.7698, 0.5197], ["O", 0.9046, 0.8886, 0.7528], ["O", 0.8995, 0.3831, 0.7923], ["O", 0.591, 0.1704, 0.5035], ["Dy", 0.6156, 0.1859, 0.7246], ["O", 0.127, 0.1932, 0.8079], ["O", 0.2699, 0.9661, 0.9555], ["O", 0.3952, 0.0921, 0.5348], ["O", 0.9191, 0.7117, 0.6136], ["O", 0.3629, 0.6124, 0.8414], ["Dy", 0.017, 0.9479, 0.7026], ["O", 0.7535, 0.0912, 0.7021], ["O", 0.0435, 0.5937, 0.7832], ["Dy", 0.2173, 0.6035, 0.8017], ["O", 0.2971, 0.0346, 0.7836], ["O", 0.2603, 0.281, 0.7491], ["O", 0.0053, 0.3396, 0.9583], ["O", 0.2275, 0.7732, 0.819], ["O", 0.6963, 0.3127, 0.6999], ["Dy", 0.695, 0.6402, 0.7448], ["O", 0.2779, 0.1201, 0.6927], ["Dy", 0.1327, 0.2023, 0.7087], ["Dy", 0.4346, 0.2666, 0.5405], ["O", 0.0607, 0.0785, 0.5086], ["Dy", 0.5704, 0.4338, 0.7063], ["Dy", 0.4338, 0.995, 0.9374], ["O", 0.4165, 0.8852, 0.8173], ["O", 0.8855, 0.0567, 0.5997], ["O", 0.0168, 0.868, 0.5521], ["O", 0.1491, 0.1772, 0.9784], ["Dy", 0.8047, 0.6919, 0.5671], ["Dy", 0.972, 0.7333, 0.7565], ["Zr", 0.9997, 0.2773, 0.8211], ["Dy", 0.9451, 0.1947, 0.5284], ["O", 0.46, 0.5706, 0.5937], ["O", 0.0245, 0.7296, 0.6951], ["O", 0.4264, 0.8531, 0.7345], ["O", 0.4945, 0.2945, 0.7397], ["Dy", 0.1801, 0.6354, 0.6853], ["O", 0.0102, 0.3197, 0.7251], ["O", 0.3817, 0.201, 0.8213], ["Dy", 0.3773, 0.6933, 0.6171], ["O", 0.6648, 0.4772, 0.7554], ["Dy", 0.381, 0.1592, 0.748], ["Zr", 0.3137, 0.4196, 0.7306], ["O", 0.8164, 0.6889, 0.8601], ["O", 0.3098, 0.4556, 0.7921], ["Dy", 0.9511, 0.6079, 0.8422], ["O", 0.0009, 0.1035, 0.7373], ["Dy", 0.2185, 0.0136, 0.6406], ["O", 0.6575, 0.8277, 0.8337], ["Dy", 0.2493, 0.3084, 0.817], ["Dy", 0.5301, 0.7262, 0.9363], ["Dy", 0.8223, 0.8481, 0.8157], ["O", 0.5425, 0.5909, 0.8967], ["O", 0.3413, 0.5878, 0.6709], ["O", 0.8323, 0.2067, 0.9174], ["O", 0.125, 0.6265, 0.8579], ["Dy", 0.6469, 0.9275, 0.8858], ["O", 0.3999, 0.3755, 0.4938], ["Zr", 0.411, 0.0447, 0.8272], ["O", 0.5672, 0.941, 0.536], ["O", 0.0648, 0.1078, 0.9056], ["Zr", 0.9248, 0.6379, 0.6658], ["O", 0.7361, 0.4568, 0.9366], ["O", 0.1851, 0.685, 0.5363], ["O", 0.2188, 0.5066, 0.9349], ["O", 0.9456, 0.5231, 0.7111], ["O", 0.8731, 0.934, 0.6692], ["O", 0.4725, 0.7729, 0.6599], ["Dy", 0.6108, 0.4259, 0.8903], ["Dy", 0.5595, 0.7374, 0.5428], ["Dy", 0.866, 0.2089, 0.726], ["O", 0.5393, 0.0841, 0.8652], ["Dy", 0.7286, 0.3768, 0.7998], ["O", 0.8235, 0.6943, 0.7802], ["O", 0.8528, 0.9059, 0.4886], ["Dy", 0.7425, 0.3306, 0.6417], ["O", 0.8882, 0.2558, 0.6641], ["Zr", 0.0249, 0.4539, 0.7557], ["Dy", 0.3935, 0.4484, 0.628], ["O", 0.7333, 0.2198, 0.7719], ["O", 0.0673, 0.1978, 0.5713], ["O", 0.6421, 0.8047, 0.7284], ["O", 0.1141, 0.2837, 0.6529], ["O", 0.65, 0.6854, 0.5941], ["O", 0.8508, 0.9095, 0.8766], ["O", 0.0771, 0.078, 0.6663], ["Dy", 0.2699, 0.7895, 0.9587], ["Dy", 0.189, 0.3106, 0.5941], ["O", 0.5842, 0.6121, 0.6951], ["O", 0.7404, 0.0662, 0.8654], ["O", 0.556, 0.6731, 0.7905], ["O", 0.6716, 0.1766, 0.6174], ["O", 0.6542, 0.0159, 0.9437], ["O", 0.2222, 0.8327, 0.8974], ["Dy", 0.5608, 0.8539, 0.7815], ["Dy", 0.3704, 0.5244, 0.9016], ["Dy", 0.3866, 0.1861, 0.6502], ["Dy", 0.1887, 0.004, 0.8983], ["Dy", 0.988, 0.1675, 0.6257], ["Dy", 0.6557, 0.6664, 0.8532], ["O", 0.6449, 0.9187, 0.6617], ["O", 0.4182, 0.1587, 0.9461], ["O", 0.7905, 0.6849, 0.6874], ["O", 0.1196, 0.713, 0.97], ["O", 0.8727, 0.861, 0.9715], ["Dy", 0.0855, 0.5986, 0.9215], ["O", 0.1708, 0.4859, 0.724], ["Dy", 0.434, 0.6763, 0.7158], ["O", 0.5823, 0.3496, 0.5528], ["Dy", 0.4145, 0.239, 0.8863], ["Dy", 0.6885, 0.2237, 0.5583], ["O", 0.5958, 0.6511, 0.9876]]}, "structure_after_r2scan": {"lattice_angstrom": [[13.113, 0.0, 0.0], [0.0, 13.113, 0.0], [0.0, 0.0, 34.343]], "sites_fractional": [["In", 0.003, 0.9167, 0.498], ["In", 0.2636, 0.2906, 0.4756], ["In", 0.9791, 0.4712, 0.4899], ["In", 0.2314, 0.6923, 0.483], ["In", 0.4937, 0.0297, 0.4911], ["In", 0.7166, 0.1745, 0.4697], ["In", 0.5053, 0.4712, 0.483], ["In", 0.7669, 0.7749, 0.4646], ["Sb", 0.1141, 0.3868, 0.4319], ["Sb", 0.3654, 0.1262, 0.4329], ["Sb", 0.1307, 0.8489, 0.4372], ["Sb", 0.3857, 0.61, 0.4344], ["Sb", 0.6347, 0.359, 0.4333], ["Sb", 0.8903, 0.0977, 0.4309], ["Sb", 0.6118, 0.8929, 0.4304], ["Sb", 0.8752, 0.61, 0.434], ["In", 0.9891, 0.2436, 0.3836], ["In", 0.246, 0.9946, 0.3847], ["In", 0.9971, 0.7419, 0.3842], ["In", 0.2505, 0.5027, 0.3829], ["In", 0.4975, 0.2467, 0.3838], ["In", 0.7501, 0.0009, 0.381], ["In", 0.4983, 0.7515, 0.3839], ["In", 0.7454, 0.4933, 0.3829], ["Sb", 0.125, 0.125, 0.3341], ["Sb", 0.375, 0.375, 0.3341], ["Sb", 0.125, 0.625, 0.3341], ["Sb", 0.375, 0.875, 0.3341], ["Sb", 0.625, 0.125, 0.3341], ["Sb", 0.875, 0.375, 0.3341], ["Sb", 0.625, 0.625, 0.3341], ["Sb", 0.875, 0.875, 0.3341], ["In", 0.0, 0.0, 0.2864], ["In", 0.25, 0.25, 0.2864], ["In", 0.0, 0.5, 0.2864], ["In", 0.25, 0.75, 0.2864], ["In", 0.5, 0.0, 0.2864], ["In", 0.75, 0.25, 0.2864], ["In", 0.5, 0.5, 0.2864], ["In", 0.75, 0.75, 0.2864], ["Sb", 0.125, 0.375, 0.2386], ["Sb", 0.375, 0.125, 0.2386], ["Sb", 0.125, 0.875, 0.2386], ["Sb", 0.375, 0.625, 0.2386], ["Sb", 0.625, 0.375, 0.2386], ["Sb", 0.875, 0.125, 0.2386], ["Sb", 0.625, 0.875, 0.2386], ["Sb", 0.875, 0.625, 0.2386], ["In", 0.0, 0.25, 0.1909], ["In", 0.25, 0.0, 0.1909], ["In", 0.0, 0.75, 0.1909], ["In", 0.25, 0.5, 0.1909], ["In", 0.5, 0.25, 0.1909], ["In", 0.75, 0.0, 0.1909], ["In", 0.5, 0.75, 0.1909], ["In", 0.75, 0.5, 0.1909], ["Sb", 0.125, 0.125, 0.1432], ["Sb", 0.375, 0.375, 0.1432], ["Sb", 0.125, 0.625, 0.1432], ["Sb", 0.375, 0.875, 0.1432], ["Sb", 0.625, 0.125, 0.1432], ["Sb", 0.875, 0.375, 0.1432], ["Sb", 0.625, 0.625, 0.1432], ["Sb", 0.875, 0.875, 0.1432], ["In", 0.9906, 0.0082, 0.0945], ["In", 0.2547, 0.2477, 0.0952], ["In", 0.9972, 0.5054, 0.0924], ["In", 0.2433, 0.7545, 0.0947], ["In", 0.4949, 0.0082, 0.0948], ["In", 0.7465, 0.2507, 0.0904], ["In", 0.4999, 0.4943, 0.0932], ["In", 0.7589, 0.7428, 0.0945], ["Sb", 0.1369, 0.3813, 0.0481], ["Sb", 0.3877, 0.1424, 0.044], ["Sb", 0.1269, 0.8947, 0.0474], ["Sb", 0.3543, 0.6107, 0.0483], ["Sb", 0.612, 0.3679, 0.0394], ["Sb", 0.8667, 0.1173, 0.0392], ["Sb", 0.6407, 0.8873, 0.0531], ["Sb", 0.8701, 0.6211, 0.0392], ["In", 0.0186, 0.2435, 0.0047], ["In", 0.2291, 0.0519, 0.0013], ["In", 0.9984, 0.7717, 0.0016], ["In", 0.2774, 0.46, 0.9903], ["In", 0.4809, 0.2704, 0.9771], ["In", 0.7625, 0.9599, 0.9889], ["In", 0.5051, 0.7455, 0.0249], ["In", 0.7029, 0.5236, 0.9925], ["Dy", 0.9279, 0.884, 0.6063], ["O", 0.4419, 0.4962, 0.7429], ["O", 0.562, 0.5716, 0.523], ["O", 0.0453, 0.394, 0.5969], ["O", 0.9569, 0.4954, 0.8945], ["O", 0.2533, 0.2636, 0.8829], ["O", 0.3503, 0.0305, 0.8807], ["O", 0.9756, 0.5467, 0.5452], ["Dy", 0.8501, 0.7658, 0.9144], ["Dy", 0.1147, 0.2391, 0.9185], ["Dy", 0.4151, 0.9422, 0.5752], ["O", 0.5349, 0.0458, 0.7799], ["O", 0.9917, 0.7546, 0.8154], ["O", 0.8215, 0.2853, 0.5817], ["O", 0.4325, 0.8234, 0.9769], ["Zr", 0.104, 0.7785, 0.8546], ["O", 0.2675, 0.6753, 0.7433], ["O", 0.364, 0.677, 0.9218], ["O", 0.3865, 0.2814, 0.6021], ["O", 0.9902, 0.269, 0.873], ["O", 0.5641, 0.2753, 0.9235], ["O", 0.0985, 0.3625, 0.8041], ["Dy", 0.7729, 0.9064, 0.72], ["Dy", 0.0094, 0.3892, 0.6649], ["O", 0.2524, 0.1278, 0.6109], ["O", 0.8684, 0.4629, 0.6365], ["O", 0.9317, 0.0991, 0.823], ["O", 0.2521, 0.4534, 0.6017], ["Zr", 0.9026, 0.4176, 0.5736], ["O", 0.4964, 0.0906, 0.6963], ["O", 0.2461, 0.9373, 0.5757], ["Dy", 0.6838, 0.1598, 0.9093], ["O", 0.7751, 0.5048, 0.5632], ["O", 0.4019, 0.9809, 0.6366], ["O", 0.7765, 0.1104, 0.525], ["Dy", 0.4971, 0.9185, 0.6843], ["O", 0.0972, 0.9322, 0.846], ["O", 0.7656, 0.9046, 0.5896], ["O", 0.7326, 0.3102, 0.8687], ["Dy", 0.1283, 0.5497, 0.5879], ["Dy", 0.65, 0.7213, 0.6602], ["O", 0.598, 0.4081, 0.64], ["Dy", 0.6116, 0.4892, 0.581], ["O", 0.4899, 0.8552, 0.8985], ["O", 0.3794, 0.3375, 0.6833], ["Dy", 0.059, 0.0142, 0.7896], ["O", 0.0032, 0.7161, 0.8951], ["Dy", 0.7512, 0.026, 0.6389], ["O", 0.4548, 0.3927, 0.8662], ["Dy", 0.7279, 0.9392, 0.5326], ["Dy", 0.8732, 0.3515, 0.9135], ["Dy", 0.3624, 0.7606, 0.8626], ["Dy", 0.6828, 0.0753, 0.8116], ["O", 0.418, 0.7789, 0.5704], ["O", 0.2493, 0.2461, 0.5343], ["Dy", 0.4785, 0.4984, 0.8085], ["O", 0.2077, 0.6843, 0.6218], ["Dy", 0.9113, 0.0616, 0.8845], ["Dy", 0.1556, 0.802, 0.5794], ["O", 0.6805, 0.7614, 0.9131], ["O", 0.9355, 0.3396, 0.5206], ["O", 0.0644, 0.5479, 0.6484], ["O", 0.0917, 0.8809, 0.6324], ["O", 0.7297, 0.9389, 0.781], ["O", 0.1405, 0.9128, 0.7454], ["O", 0.4018, 0.4029, 0.9595], ["Dy", 0.1995, 0.0886, 0.549], ["O", 0.6432, 0.4869, 0.8359], ["Dy", 0.2865, 0.8524, 0.7684], ["O", 0.7195, 0.7587, 0.5235], ["O", 0.9169, 0.8576, 0.7489], ["O", 0.8997, 0.3509, 0.7877], ["O", 0.5809, 0.1587, 0.5065], ["Dy", 0.6221, 0.1658, 0.7271], ["O", 0.1272, 0.1606, 0.8076], ["O", 0.2674, 0.9545, 0.9536], ["O", 0.3876, 0.0769, 0.5367], ["O", 0.9025, 0.7058, 0.6149], ["O", 0.3681, 0.5977, 0.8415], ["Dy", 0.0287, 0.895, 0.6973], ["O", 0.7605, 0.0762, 0.7045], ["O", 0.0476, 0.5712, 0.7864], ["Dy", 0.2221, 0.5891, 0.8018], ["O", 0.3167, 0.0174, 0.7825], ["O", 0.2661, 0.2621, 0.7504], ["O", 0.0019, 0.3276, 0.954], ["O", 0.2313, 0.758, 0.8188], ["O", 0.7038, 0.2948, 0.7027], ["Dy", 0.6911, 0.6214, 0.7469], ["O", 0.2867, 0.1072, 0.6941], ["Dy", 0.1366, 0.1829, 0.7147], ["Dy", 0.429, 0.2511, 0.5417], ["O", 0.0525, 0.0576, 0.5171], ["Dy", 0.5718, 0.4125, 0.7093], ["Dy", 0.4327, 0.9795, 0.9374], ["O", 0.4225, 0.8672, 0.8177], ["O", 0.9007, 0.0599, 0.5968], ["O", 0.0097, 0.8399, 0.5518], ["O", 0.1474, 0.172, 0.9786], ["Dy", 0.815, 0.6625, 0.5637], ["Dy", 0.959, 0.6904, 0.753], ["Zr", 0.9968, 0.2428, 0.8179], ["Dy", 0.938, 0.164, 0.5423], ["O", 0.4667, 0.5592, 0.5974], ["O", 0.029, 0.7168, 0.6939], ["O", 0.4298, 0.8337, 0.7346], ["O", 0.5042, 0.2761, 0.7434], ["Dy", 0.1812, 0.6177, 0.6873], ["O", 0.0179, 0.3096, 0.7235], ["O", 0.3885, 0.1831, 0.8214], ["Dy", 0.3777, 0.6789, 0.6194], ["O", 0.6673, 0.4583, 0.7579], ["Dy", 0.3888, 0.142, 0.7481], ["Zr", 0.3167, 0.4026, 0.7331], ["O", 0.8152, 0.6745, 0.8611], ["O", 0.3092, 0.435, 0.7942], ["Dy", 0.9534, 0.5955, 0.844], ["O", 0.9954, 0.1149, 0.7434], ["Dy", 0.2252, 0.9961, 0.6448], ["O", 0.6598, 0.8158, 0.8342], ["Dy", 0.2475, 0.2827, 0.8173], ["Dy", 0.5317, 0.7156, 0.9367], ["Dy", 0.8288, 0.8235, 0.8159], ["O", 0.5439, 0.5808, 0.8983], ["O", 0.344, 0.5738, 0.6723], ["O", 0.8392, 0.1781, 0.9242], ["O", 0.1335, 0.6092, 0.859], ["Dy", 0.6512, 0.9137, 0.8868], ["O", 0.3934, 0.3652, 0.4969], ["Zr", 0.4239, 0.0277, 0.8268], ["O", 0.5567, 0.9245, 0.5345], ["O", 0.0691, 0.0842, 0.9085], ["Zr", 0.9217, 0.6164, 0.6632], ["O", 0.7395, 0.4513, 0.9402], ["O", 0.1859, 0.6666, 0.538], ["O", 0.2253, 0.4988, 0.9354], ["O", 0.9544, 0.5204, 0.7156], ["O", 0.8818, 0.9283, 0.6667], ["O", 0.4795, 0.7557, 0.661], ["Dy", 0.6167, 0.4183, 0.8948], ["Dy", 0.564, 0.7216, 0.5474], ["Dy", 0.8648, 0.2088, 0.7277], ["O", 0.5518, 0.0714, 0.8632], ["Dy", 0.734, 0.3622, 0.8038], ["O", 0.8176, 0.6689, 0.7842], ["O", 0.8484, 0.8979, 0.4895], ["Dy", 0.7462, 0.3183, 0.6438], ["O", 0.8951, 0.2471, 0.6646], ["Zr", 0.0286, 0.4336, 0.7581], ["Dy", 0.3997, 0.4329, 0.6306], ["O", 0.7294, 0.2061, 0.7777], ["O", 0.0729, 0.1814, 0.579], ["O", 0.6453, 0.7887, 0.7279], ["O", 0.122, 0.2644, 0.6569], ["O", 0.6629, 0.6696, 0.5955], ["O", 0.8523, 0.8916, 0.877], ["O", 0.0885, 0.0523, 0.6748], ["Dy", 0.2666, 0.7772, 0.9567], ["Dy", 0.1943, 0.2936, 0.5983], ["O", 0.5876, 0.593, 0.6961], ["O", 0.747, 0.0542, 0.8675], ["O", 0.5594, 0.6596, 0.7907], ["O", 0.6696, 0.1665, 0.6198], ["O", 0.6608, 0.0047, 0.9443], ["O", 0.2223, 0.8187, 0.8963], ["Dy", 0.5654, 0.837, 0.7812], ["Dy", 0.3746, 0.5134, 0.9016], ["Dy", 0.3933, 0.1684, 0.6518], ["Dy", 0.1945, 0.99, 0.8938], ["Dy", 0.0021, 0.1441, 0.6351], ["Dy", 0.655, 0.6532, 0.853], ["O", 0.6539, 0.9031, 0.6639], ["O", 0.4207, 0.1445, 0.9458], ["O", 0.8, 0.6704, 0.6927], ["O", 0.1146, 0.7026, 0.9675], ["O", 0.8759, 0.8521, 0.9713], ["Dy", 0.0859, 0.5782, 0.9204], ["O", 0.1747, 0.4684, 0.725], ["Dy", 0.4361, 0.6589, 0.7168], ["O", 0.5728, 0.3406, 0.5538], ["Dy", 0.4169, 0.2236, 0.8858], ["Dy", 0.6796, 0.2156, 0.561], ["O", 0.5965, 0.6445, 0.9894]]}, "definitions": "The barrier for holes is the channel's valence edge less the insulator's, and that for electrons is the insulator's conduction edge less the channel's. By our own rule, the glass's valence edge passes over one filled level for every 20 anions, which in oxides usually puts it 0.2 to 0.7 eV under the highest, and with nitrogen can put it further. Its conduction edge passes over up to as many empty levels that are spread over fewer than ten atoms.", "notes_on_the_results": {"caveats": ["The channel has next to no gap in this calculation, and any that the real one has would lower the barrier for electrons."]}, "run_times": ["r²SCAN and HSE06 on the channel's crystal in our DFT code (8 atoms): 59 s on 16 vCPUs (AMD EPYC).", "melt, quench and vibrations of the glass with PET-MAD, 6 runs (97 atoms): 783 to 2,592 s each on 4 vCPUs (AMD EPYC, Intel Xeon).", "r²SCAN relaxation of the glass in our DFT code, 6 runs (97 atoms): 137 to 662 s each on 16 vCPUs (AMD EPYC, Intel Xeon).", "levels of the glass in our DFT code, once with HSE06 and twice with dielectric-dependent PBE0, 6 runs (97 atoms): 318 to 1,573 s each on 16 vCPUs (Intel Xeon).", "melt and quench of the insulator on the channel with PET-MAD, 10 runs (271 atoms): 553 to 1,499 s each on 16 vCPUs (AMD EPYC, Intel Xeon).", "r²SCAN relaxation of the stack in our DFT code, 10 runs (271 atoms): 380 to 994 s each on 16 vCPUs (Intel Xeon)."]}